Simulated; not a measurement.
{"formula": "Cu3Au", "space_group": "Pm-3m", "property": "relaxed structure and ground state", "method": {"name": "PBE0", "program": "dft", "in_general": "The crystal is relaxed with density functional theory in a plane-wave PAW code, using PBE0, a hybrid functional with a quarter of exact exchange, with spin. DFT starts from a learned potential's guess (PET-MAD or PET-OMat) where that lies near the starting structure, and from the starting structure too where the guess goes far. A few collinear magnetic orders are tried wherever a moment survives, and the relaxation keeps the starting symmetry unless such an order lowers it. All this is at 0 K, for perfectly ordered crystals, without zero-point energy, spin–orbit coupling, a Hubbard U or long-range dispersion forces. Here r²SCAN relaxes each crystal first and searches its magnetic orders. PBE0 then relaxes it again on a coarser k-mesh, and its energy is corrected to the usual mesh by the change that r²SCAN shows between the two. In HSE06, where we tested it, that leaves an error of about 2 meV per atom in an insulator, and up to 20 in a metal. Where both functionals give a crystal no moments and a gap of over 0.15 eV, and r²SCAN shows that the coarser mesh displaces its structure, that is corrected in the same way."}, "notes": ["PBE0 began from r²SCAN's result, and ran on a coarser k-mesh. Its energy is corrected to the usual mesh by the change that r²SCAN shows between the two, which in a metal leaves it uncertain by 5 to 20 meV per atom."], "structure": {"cell": {"a": 3.77}, "sites": [["Cu", "3c", 0, 0.5, 0.5], ["Au", "1a", 0, 0, 0]], "relaxed_in": "PBE0", "starting_structure": "a measured one from the Crystallography Open Database", "before_relaxation": {"space_group": "Pm-3m", "cell": {"a": 3.74}, "sites": [["Cu", "3c", 0, 0.5, 0.5], ["Au", "1a", 0, 0, 0]]}}, "values": {"volume_Å3_per_atom": 13.39, "density_g_per_cm3": 12.01, "formation_energy_eV_per_atom": -0.068, "band_gap_eV": 0.0, "magnetic_order": "none"}, "measured": ["Measured at an unlisted temperature: a = 3.740 Å (Crystal Structures, page 89, 1973; COD 9013496). The relaxed volume is 2.4% larger."], "notes_on_the_results": {"notes": ["Relaxed Cu₃Au: space group Pm-3m, 4 atoms in the primitive cell, 13.39 Å³ per atom, 12.01 g/cm³", "Neighbours: Cu has 8 Cu at 2.67 Å and 4 Au at 2.67 Å [cuboctahedron]. Au has 12 Cu at 2.67 Å [cuboctahedron]. The shortest Au–Au distance is 3.77 Å.", "Formation energy: −0.068 eV per atom, from fcc Cu (space group Fm-3m) and fcc Au (space group Fm-3m).", "Magnetism: no moments. No lower state with moments came from a search in r²SCAN.", "r²SCAN had relaxed the crystal to 13.02 Å³ per atom.", "Band gap (PBE0): none, so it is a metal."]}, "run_times": {"this_calculation": ["r²SCAN single point, 6 runs (4 atoms): from 4 s (686 k-points, light settings) to 7 s (4,000 k-points) on 4 vCPUs (AMD EPYC), summing to 31 s.", "r²SCAN relaxation, 2 runs (4 atoms): 6 s (686 k-points, 5 steps) and 12 s (4,394 k-points, 4 steps) on 4 vCPUs (AMD EPYC).", "PBE0 relaxation (4 atoms, 500 k-points, 4 steps): 96 s on 16 vCPUs (AMD EPYC).", "Together these used 29 vCPU-minutes."]}}